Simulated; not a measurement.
{"film": "amorphous InGaZnO₄", "defect": "one added H", "method": "Plane-wave PAW DFT in VASP 6.6.1, with the potentials In_d, Ga_d_GW, Zn, O and H, at 450 eV, in a periodic amorphous cell of about 72 metal atoms, made self-consistent at the one k-point (¼, ¼, ¼). Each run begins with a rough one in PBEsol, which in a charged cell gives a BRMIX warning, as it starts from neutral atoms. Every run is a single point at a structure that r²SCAN relaxed in our DFT code, in a cell that a learned potential had quenched. A defect's structure is a minimum from a search about one site. It needn't be the lowest there, nor its charge the stable one. The cell has one defect for about 100 O, and a uniform background cancels any charge. Its O are matched to the perfect film's by the least movement, which also names any vacant site, and a distance from the defect is from the nearest of that site and its H. r²SCAN and LAK are meta-GGAs, and HSE06 is a screened hybrid. A shift is a core electron's binding energy, as XPS sees it, less its element's mean in the perfect cell. An initial-state shift has no hole, and is that of the depth of r²SCAN's 1s level, for the metals too. A shift with the hole comes from the cost in total energy of taking an electron from one atom's O 1s, In 3d, Ga 2p or Zn 2p shell and out of the cell, while the valence electrons relax, without spin, and the atoms and the other core electrons are held. That cost less the 1s level's depth is set against its mean over eight O, or two atoms of that metal, drawn at random from the perfect cell, and the difference is added to the initial-state shift. A defect's cell is aligned with the perfect one on the levels of the half of the atoms that lie furthest from the defect. The atoms described are any hydroxyl's O, the nearest metal to any H on metal and, where electrons are trapped, the nearby metal or pair of metals whose spheres gain most s electrons in r²SCAN. Beside an H, those must also match the metals that hold the electrons in our DFT code. If that leaves no O or no metal, the most changed one is added, which is that within 4 Å whose 1s level the defect moves most, up or down. In, Ga and Zn count as bonded to O within 2.65, 2.35 and 2.5 Å, and to H within 2.45, 2.2 and 2.25, and H to O within 1.3.", "film's_making": "The film is modelled by 8 cubic, periodic and stoichiometric cells of 168 atoms, with no surface and no hydrogen of their own. A learned potential cooled each from a melt, at 10 K/ps from 1,900 to 700 K, at no pressure. r²SCAN relaxed the cells to zero pressure, though a cube keeps a shear stress of about 1 GPa, and aged them: it put a vacancy (neutral, and +2) or a proton at each O, or a hydride beside each metal atom, relaxed, undid that and relaxed again, and kept any form that was over 0.04 eV lower with no O–O or metal–metal bond. A wider search can still find lower ones. A sputtered or ALD film isn't made so, and its structure may differ.", "known_errors": "An initial-state shift can have the wrong sign beside a defect: in our first 450 or so defects, r²SCAN's hole added 0.4 to 1.0 eV at a hydroxyl, and took 0.3 to 1.0 eV from a metal with trapped electrons, 0.2 ± 0.1 from a hydride's metal and 0.1 ± 0.2 from an O beside a vacancy. Beside a charged defect that was alone, with no free carriers, the shifts would be roughly 0.2 eV higher for each positive charge and lower for each negative one, which can be 100% of them, and that isn't added. The few drawn atoms leave the zero of the shifts with a hole unsure by about 0.04 eV, or 8% of a shift of 0.5 eV. In five defects' cells, a cutoff of 600 eV or four k-points moved r²SCAN's shifts by at most 0.01 eV, or 2% of their mean size. Between gases, such shifts were within about 5% of those of PySCF with all electrons, though each metal had only two or three gases. No larger cell was tried, and no second code has repeated a film.", "lab_check": "Against hydroxyls' measured O 1s shifts in eight crystalline hydroxides and oxyhydroxides, r²SCAN's were 14% (0.16 eV) off on average, mostly too small, which passes our bar of 25%. LAK's and HSE06's were 12% off. In amorphous InGaZnO₄, ZnGa₂O₄ and ZnAl₂O₄, seven separations of O 1s from a metal's line, less the same in that metal's own oxide, were 92% (0.23 eV) off in r²SCAN, which misses that bar, though the sources themselves scatter by 0.1 to 0.3 eV. The shifts of metal–metal bonds in GaSe and InSe had the right sign and were 33% too small, but are too few for a test. No shift at a vacancy or a hydride was checked.", "series": "XPS shifts: added H atoms in amorphous InGaZnO₄", "cell": {"name": "cell 4, site 162", "atoms_with_no_defect": "In24 Ga24 Zn24 O96", "side_Å": 12.96, "film's_density_g/cm³": 5.84}, "charge": "−1", "hydrogen_is": "H on metal", "atoms_within_4_Å_of_the_defect_or_described_below,_by_their_numbers_in_this_cell,_xyz_in_Å": "H 168: 0.00 0.00 0.00; Ga 27: -1.46 0.49 -0.84; In 12: 0.54 -1.50 1.20; Zn 57: -0.13 1.62 1.66; O 95: -0.65 -0.52 -2.26; O 159: -1.98 1.21 0.97; O 74: -0.26 -0.13 2.57; O 101: 1.22 -2.26 -0.58; O 160: 1.22 2.31 0.45; O 162: -2.19 -1.73 0.57; Ga 28: -0.13 -2.20 -1.84; O 114: -1.62 2.33 -1.22; In 19: 2.93 1.35 -0.31; O 152: 2.14 1.39 -2.26; In 6: -2.44 -0.44 2.37; O 112: -3.16 -0.08 -1.43; Ga 29: 0.57 3.71 -0.54; O 78: -0.40 -3.18 2.06; O 129: 2.16 -1.69 2.66; O 93: 3.66 -0.49 -1.02; Ga 26: -3.55 -1.70 -0.68", "about_this_form": ["A wider search in r²SCAN has since found a lower form at this site and charge.", "This form came from a search for H on metal, which usually isn't the lowest at this charge: in r²SCAN a hydroxyl beside a metal–metal bond is often lower.", "The film doesn't go back once this defect is undone, so its changes include a lasting rearrangement."], "atoms": [{"line": "O 1s of atom 78", "is": "the most changed O within 4 Å", "neighbours_(and_how_many_O_each_metal_has)": "Ga at 1.81 Å (4 O), Zn at 1.97 Å (5 O), In at 2.10 Å (4 O)", "from_the_defect_Å": 3.81, "in_the_perfect_film": "Ga at 1.85 Å (4 O), Zn at 2.05 Å (5 O), In at 2.16 Å (5 O), Zn at 2.23 Å (4 O)", "moved_from_there_Å": 0.43, "initial-state_shift_in_r²SCAN_eV": -0.17, "of_which_the_change_from_the_perfect_film_eV": -0.92, "shift_with_the_hole_eV": {"r²SCAN": -0.1, "LAK": -0.09, "HSE06": -0.11}}, {"line": "Ga 2p of atom 27", "is": "the nearest metal to an H on metal", "neighbours": "O at 1.89, 1.89, 1.92 and 2.01 Å; H at 1.75 Å; nearest metal Ga at 2.95 Å", "from_the_defect_Å": 1.75, "in_the_perfect_film": "O at 1.84, 1.85, 1.86 and 1.90 Å; nearest metal Ga at 2.91 Å", "moved_from_there_Å": 0.24, "initial-state_shift_in_r²SCAN_eV": 0.03, "of_which_the_change_from_the_perfect_film_eV": -0.05, "shift_with_the_hole_eV": {"r²SCAN": -0.16, "LAK": -0.16, "HSE06": -0.16}}], "other_atoms_within_4_Å": {"columns": "the atom (and its neighbours), its distance from the defect in Å, its initial-state shift in r²SCAN, and the change in that from the perfect film, in eV", "rows": ["In 12 (4 O and 1 H, was 5 O) 2.00 0.36 -0.37", "Zn 57 (4 O) 2.33 0.02 0.01", "O 95 (Ga2Zn) 2.41 -0.05 -0.33", "O 159 (InGa2Zn) 2.52 -0.22 -0.18", "O 74 (In2Zn2) 2.58 0.12 -0.38", "O 101 (InGaZn) 2.63 0.16 -0.14", "O 160 (InGaZn) 2.65 -0.08 0.06", "O 162 (InGaZn) 2.85 -0.23 -0.23", "Ga 28 (4 O) 2.87 0.00 -0.08", "O 114 (InGa2) 3.09 -0.17 -0.07", "In 19 (5 O) 3.24 -0.23 0.00", "O 152 (In3) 3.41 -0.81 0.07", "In 6 (6 O) 3.43 -0.06 -0.09", "O 112 (InGa2) 3.47 -0.33 -0.13", "Ga 29 (4 O) 3.80 -0.01 0.10", "O 129 (InGaZn2) 3.83 0.51 -0.04", "O 93 (In3) 3.83 -0.52 0.01", "Ga 26 (4 O) 3.99 -0.29 -0.11"]}, "initial-state_shifts_in_r²SCAN_of_the_cell's_96_O": {"mean_change_from_the_perfect_film_of_the_12_within_4_Å_eV": -0.19, "greatest_eV": {"here": 1.09, "at_the_same_sites_in_the_perfect_film": 1.13}, "number_over_+0.8_eV": {"here": 3, "at_the_same_sites_in_the_perfect_film": 1}}, "rough_addition_to_the_shifts_beside_the_defect_if_it_were_alone,_with_no_background_or_free_carriers,_as_a_point_charge_in_the_film's_calculated_static_permittivity_eV": -0.2, "mean_seconds_for_one_hole_on_16_vCPUs,_with_the_last_two_starting_from_r²SCAN's_orbitals": {"the start in PBEsol": 314, "r²SCAN": 516, "LAK": 588, "HSE06": 3100}, "run_times": ["r²SCAN ground state, with core levels and field gradients, in VASP, 2 runs (168 to 169 atoms): 1,559 to 1,881 s each on 16 vCPUs (Intel Xeon).", "single points with a core hole in r²SCAN, then LAK, then HSE06, in VASP, 2 runs (169 atoms): 4,431 to 4,611 s each on 16 vCPUs (AMD EPYC).", "LAK ground state, with core levels and field gradients, in VASP (169 atoms): 540 s on 16 vCPUs (Intel Xeon).", "HSE06 ground state, with core levels and field gradients, in VASP (169 atoms): 1,914 s on 16 vCPUs (Intel Xeon)."]}